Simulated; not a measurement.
{"formula": "PuP5", "space_group": "P2_1/m", "property": "refractive index and optical absorption", "method": {"name": "r²SCAN by independent particles, moved to HSE06's gap, without excitons, local fields, phonons or spin–orbit coupling", "program": "dft", "known_error": "In our test on PbTe, whose gap spin–orbit coupling nearly closes, this method falsely made it a solar cell of 28% efficiency."}, "notes": ["Spin–orbit coupling, which is left out, splits a partly filled f shell, and may change the gap and this spectrum markedly.", "The onsets share the error of HSE06's gap. We have no test on such magnets, and in our tests on four magnetic dioxides of actinides HSE06 missed the measured gap by 0.3 eV on average.", "Coordinates of k are in the reciprocal axes of the conventional cell.", "The remaining notes are on the crystal's structure and ground state.", "A partly filled 5f shell has several states in r²SCAN, and a calculation can end in one that is up to 0.1 eV per atom above the lowest, with another gap and another ranking of the magnetic orders.", "The ground state's two gaps alone don't show whether spin–orbit coupling has inverted the bands.", "With spin–orbit coupling a gap in r²SCAN is usually too narrow, unless the bands are inverted, so it needn't be nearer the real one than the gap without.", "r²SCAN can choose the wrong magnetic order, or give one to a crystal that really has none."], "caution": "Some of these results are doubtful; see the notes after them.", "values": {"refractive_index_at_long_wavelengths": 3.82, "electronic_permittivity": 14.6, "refractive_index_at_589_nm": 4.42, "refractive_index_at_589_nm_by_polarisation": {"at 4° from a": 4.28, "along b": 4.46, "nearly perpendicular to the ab plane": 4.5}, "birefringence_at_long_wavelengths": 0.093, "birefringence_at_589_nm": 0.225, "abbe_number": null, "onset_of_direct_absorption_at_1_per_μm_eV": 1.29, "onset_above_band_gap_eV": 0.77, "onset_of_direct_absorption_at_10_per_μm_eV": 1.56, "direct_absorption_at_589_nm_per_μm": 22, "efficiency_of_an_ideal_solar_cell_0.5_μm_thick_by_direct_absorption_percent": 8.2}, "structure": {"cell": {"a": 4.642, "b": 9.58, "c": 5.546, "beta": 108.56}, "sites": [["Pu", "2e", 0.11, 0.25, 0.3968], ["P", "2e", 0.2656, 0.25, 0.9332], ["P", "4f", 0.2942, 0.5573, 0.3902], ["P", "4f", 0.3747, 0.5938, 0.0246]], "relaxed_in": "r²SCAN", "starting_structure": "a calculated one from the Alexandria database"}, "ground_state": {"method": "r²SCAN", "program": "dft", "energy_above_hull_meV_per_atom": 5, "magnetic_order": "antiferromagnetic"}, "notes_on_the_results": {"notes": ["Spin–orbit coupling takes much of r²SCAN's gap, so this spectrum, which lacks it, may be far from the real one.", "Every transition is moved up by 0.79 eV, which makes the least direct gap 1.29 eV, as in HSE06. The band gap in HSE06 is 0.52 eV, and without phonons nothing is absorbed between the two.", "The transition across r²SCAN's least direct gap, at the zone-boundary point k = (0, 0.5, 0), is weak: its Kane energy 2|p|²/m is 0.05 eV, as a mean over polarisations. The first transition at that point whose mean Kane energy is 1 eV or more lies 2.84 eV higher.", "The polarisations' onsets lie close together: their spread, from where one reaches 1 per μm to where all do, is 0.08 eV.", "Up to 8 eV, the mean ε₂, smoothed by 0.1 eV, has peaks of 9.1 at 1.7 eV and 16 at 5.3 eV.", "Light of 589 nm lies above the direct gap, so the index there is the real part of a complex one, which we haven't tested and which can change fast with the wavelength. The mean index rises by 0.2826 from 656 to 486 nm, for an Abbe number of 12.0, which doesn't count, since the crystal absorbs at or near those wavelengths.", "Sunlight (AM1.5G) offers 66.1 mA/cm² above the band gap of 0.52 eV, of which a film 500 nm thick on a mirror, with no reflection at its front, absorbs 35.9 by direct transitions. With only the radiative loss of a perfect absorber with that gap, a film's efficiency would be 8.2%. With so indirect a gap a real film also absorbs with a phonon's help, as silicon does, and could be far more efficient. That is as uncertain as the absorption near the edge.", "The shift exceeds the gap that it corrects, so the strength of the absorption near the edge is uncertain. Where that absorption is strong, the index is uncertain too, even at long wavelengths. In a magnet one shift for all transitions is crude, and those within an ion's own shell, which colour many such crystals, are missing. With Pu, spin–orbit coupling could lower the edge by anything from almost nothing to about 1.2 eV, and no value from this spectrum is corrected for that. If p, d or f levels of Pu form a band edge, spin–orbit coupling mixes them, which can brighten a weak or forbidden transition, though not one that parity forbids. r²SCAN misplaces the f levels of Pu, so the transitions from or to them are unreliable.", "The remaining notes are on the crystal's structure and ground state.", "The crystal lies 5 meV per atom above another structure of this formula, one built by analogy with a form of SmP₅, in space group P2_1/m too, with much the same sites but 4% larger in volume.", "The ground state's moments on plutonium are the spins alone, without the orbital moments that spin–orbit coupling brings. The real moments on plutonium, and their order, may be quite different, or they may vanish.", "In r²SCAN, a gap as narrow as this crystal's is often half the real one, or less."]}, "run_times": {"this_property": ["HSE06 single point with band energies, 2 runs (12 atoms, 40 k-points, bands at 9 k-points, spin-polarised): 3.5 to 11 min each on 16 vCPUs.", "PBEsol+U single point, 2 runs (12 atoms, 12 k-points, spin-polarised): 25 to 32 s each on 4 vCPUs (Intel Xeon).", "PBEsol+U search for the lowest filling of the orbitals (12 atoms, 12 k-points, spin-polarised, light settings): 45 s on 4 vCPUs (Intel Xeon).", "r²SCAN single point with independent-particle optics, 2 runs (12 atoms, 180 k-points, spin-polarised): 33 s (1 k-point for the optics, 39 empty bands) and 9.7 min (70 empty bands, k·p interpolation between the k-points) on 16 vCPUs.", "Together these used 6.8 vCPU-hours."]}}